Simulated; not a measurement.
{"formula": "ReOF2", "space_group": "C2/m", "property": "band gap", "method": {"name": "HSE06, without phonons or spin–orbit coupling, but for the values that name the coupling", "program": "dft", "known_error": "In our tests HSE06 closed several narrow gaps, of up to 0.3 eV, and an optical one of 0.75 eV. A zero can also be false where the real crystal has a lower symmetry."}, "notes": ["The calculation keeps the crystal's symmetry, so it could miss a gap that needs orbitals or charges to order, or atoms to pair."], "structure": {"cell": {"a": 12.432, "b": 3.705, "c": 5.434, "beta": 119.64}, "sites": [["Re", "4i", 0.0471, 0, 0.365], ["O", "4i", 0.4483, 0, 0.6638], ["F", "4i", 0.1026, 0, 0.0029], ["F", "4i", 0.2119, 0, 0.6501]], "relaxed_in": "r²SCAN+rVV10", "starting_structure": "a calculated one from the Open Quantum Materials Database"}, "values": {"band_gap_eV": 0.0, "band_gap_with_spin_orbit_eV": 0.0}, "ground_state": {"method": "r²SCAN+rVV10", "program": "dft", "energy_above_hull_meV_per_atom": 61, "band_gap_eV": 0.0, "band_gap_with_spin_orbit_eV": 0.0, "magnetic_order": "none"}, "notes_on_the_results": {"notes": ["When HSE06 is made self-consistent with spin–orbit coupling, there is still no gap."]}, "run_times": {"this_property": ["HSE06 single point with band energies (8 atoms, 135 k-points, bands at 7 k-points): 22 s on 16 vCPUs (AMD EPYC).", "HSE06 single point (8 atoms, 135 k-points): 8 s on 16 vCPUs (AMD EPYC).", "r²SCAN+SOC single point with band energies (8 atoms, 243 k-points, with a search for the band edges over many further k-points): 9 s on 16 vCPUs (AMD EPYC).", "HSE06+SOC single point with band energies (8 atoms, 135 k-points, bands at 3 k-points): 93 s on 16 vCPUs (AMD EPYC).", "r²SCAN single point (8 atoms, 100 k-points): 5 s on 4 vCPUs (Intel Xeon).", "r²SCAN single point (8 atoms, 972 k-points): 8 s on 16 vCPUs (AMD EPYC).", "r²SCAN single point with band energies (8 atoms, 432 k-points, bands at 524 k-points): 12 s on 16 vCPUs (AMD EPYC).", "Together these used 41 vCPU-minutes."]}}